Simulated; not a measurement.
{"formula": "BaLaNiO4", "space_group": "I4mm", "property": "magnetic ground state among collinear orders", "method": {"name": "r²SCAN+U (U = 2.4 eV on Ni)", "program": "dft", "known_error": "On oxides and halides with a U in our tests, it told rightly whether a magnet has a net moment or is an antiferromagnet in 158 of 184, missed measured ordered moments by 0.3 μB on average, and gave an order to 10 of 11 that really have none. Its competing phases and elements may have used one too. Put on one zero, their energies agreed within 0.13 meV per atom in nine of ten, but about one magnetic run in fifty ended in another state."}, "notes": ["The moments are spins alone, and a site's is that within a sphere whose radius is about 0.4 of its atom's shortest bond.", "A label such as O1 counts that element's sites, in the structure's order.", "The polarisation is averaged over about 0.1 eV."], "caution": "Some of these results are doubtful; see the notes after them.", "structure": {"cell": {"a": 3.912, "c": 12.716}, "sites": [["Ba", "2a", 0, 0, 0], ["La", "2a", 0, 0, 0.2798], ["Ni", "2a", 0, 0, 0.642], ["O", "2a", 0, 0, 0.4714], ["O", "2a", 0, 0, 0.7986], ["O", "4b", 0, 0.5, 0.154]], "relaxed_in": "r²SCAN+U (U = 2.4 eV on Ni)", "starting_structure": "a calculated one from the Alexandria database"}, "values": {"magnetic_order": "ferromagnetic", "kind_of_order_is_decided_in_this_method": false, "net_moment_μB_per_formula_unit": 1.0, "magnetisation_T": 0.12, "site_moments_μB": {"Ni": 1.25, "O1": -0.04, "O2": -0.1, "O3": -0.08}, "spin_polarisation_at_fermi_level_percent": 100, "whole_band_gap_of_the_insulating_spin_eV": 2.37, "list_of_orders": [{"order": "parallel spins", "energy_meV_per_magnetic_atom": 0}, {"order": "spins opposed in none of the Ni–Ni pairs at 3.91 Å and all at 6.93 Å", "energy_meV_per_magnetic_atom": 5.5}, {"order": "spins opposed in 1/4 of the Ni–Ni pairs at 3.91 Å and 1/4 at 6.93 Å", "energy_meV_per_magnetic_atom": 33}, {"order": "spins opposed in half of the Ni–Ni pairs at 3.91 Å and half at 6.93 Å", "energy_meV_per_magnetic_atom": 164}, {"order": "spins opposed in all of the Ni–Ni pairs at 3.91 Å and half at 6.93 Å", "energy_meV_per_magnetic_atom": 338}]}, "ground_state": {"method": "r²SCAN+U", "program": "dft", "energy_above_hull_meV_per_atom": 25}, "notes_on_the_results": {"notes": ["By their coarse meshes of k-points, the list's energies can be several meV off.", "Another structure of this formula, one from our own calculations in space group Cm, lies 20 meV per atom below the crystal.", "The magnetic order is undecided, since the lowest states are too close to rank with confidence. One of them has opposed spins and no net moment, and the values are for another. The pairs that O bridges at over 140° are Ni–O–Ni at 3.91 Å (171°).", "This is the lowest state found from six collinear starts. The list's distances and energies, per Ni, are from rougher runs with fewer k-points, on the structure relaxed from parallel spins. With the two compared states relaxed and with the full k-points, the best other state lies 2.8 meV per Ni higher. The list leaves out the state without moments, which lies at +559.", "The Ni ions lie on a symmetry axis and, by a rough count from the net moment, may have their d level partly filled, and no run started from a Jahn–Teller distortion that alternates from ion to ion. So r²SCAN+U could have missed a gap that needs such a distortion, or an order of the orbitals or charges.", "The electrons with a U may settle in several states, and this is the lowest that a search found in this cell.", "It is a half-metal, with its gap in the minority spin.", "The crystal comes out as a metal with its U, which suits insulators: a U favours moments, and an order of charges or orbitals that would open a gap can be missed."]}}